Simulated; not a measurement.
{"formula": "AgFeS2", "space_group": "I-42d", "property": "electric field gradients and quadrupole couplings", "method": {"name": "r²SCAN", "program": "dft", "known_error": "In our tests on 74 crystals, none a known magnet or with a U, 83 quadrupole couplings lay typically 10% from the measured ones, but small ones can be far off, and in four salts with nearly degenerate d orbitals Fe's Mössbauer splittings were mostly 1.6 to 3 times too large."}, "notes": ["The gradients are for atoms at rest. Vzz is the tensor's principal value of largest size. A coupling is the size of eQVzz/h, for the isotope's tabulated quadrupole moment Q (Stone, IAEA, INDC(NDS)-0833, 2021).", "The gradients are those of the magnetic state, whose order, uneven filling of the orbitals or slight distortion can give a site a gradient or an asymmetry that the structure's symmetry forbids. Where it makes a site's atoms differ, the largest is given. An NQR line leaves out the hyperfine field of that order, which would split it.", "The remaining notes are on the crystal's structure and ground state.", "r²SCAN's large moments can open a gap in a chalcogenide or pnictide of Fe, Co or Ni that is really a metal, as FeSe is, though a real gap may also be over twice as wide.", "r²SCAN can choose the wrong magnetic order, or give one to a crystal that really has none."], "caution": "Some of these results are doubtful; see the notes after them.", "values": {"sites": {"Ag": {"Vzz_1e21_V_per_m2": 3.9, "asymmetry": 0.0}, "Fe": {"Vzz_1e21_V_per_m2": -0.37, "asymmetry": 0.0}, "S": {"Vzz_1e21_V_per_m2": -1.13, "asymmetry": 0.84, "Vzz_axis": "at 81° to its shortest bond (to Fe)", "isotope": "33S", "quadrupole_coupling_size_MHz": 1.9, "highest_NQR_line_MHz": 1.06}}}, "structure": {"cell": {"a": 5.653, "c": 10.398}, "sites": [["Ag", "4a", 0, 0, 0], ["Fe", "4b", 0, 0, 0.5], ["S", "8d", 0.2947, 0.25, 0.125]], "relaxed_in": "r²SCAN", "starting_structure": "a measured one from the Crystallography Open Database"}, "ground_state": {"method": "r²SCAN", "program": "dft", "energy_above_hull_meV_per_atom": 0, "magnetic_order": "antiferromagnetic"}, "notes_on_the_results": {"notes": ["By Löwdin's projections, S's p orbital along the axis of Vzz holds 1.68 electrons, and the two across it 1.62 each on average. These counts move charge from anions to cations, so they compare only between sites with like neighbours, and to about 0.03 electron. In our tests an imbalance of under 0.2 electron followed the gradient poorly.", "Where the asymmetry is near 1, Vzz's sign and axis say little."]}, "run_times": {"this_property": ["r²SCAN single point with electric field gradients (8 atoms, 245 k-points, spin-polarised): 41 s on 4 vCPUs (AMD EPYC).", "r²SCAN single point (8 atoms, 245 k-points, spin-polarised): 45 s on 4 vCPUs (AMD EPYC).", "Together these used 5.7 vCPU-minutes."]}}